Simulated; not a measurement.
{"formula": "MnSb2N4H8S4", "space_group": "C2/c", "property": "electronic permittivity and Born charges", "method": {"name": "HSE06 perturbation theory, with the ions held, on the structure from r²SCAN+rVV10, in its magnetic order", "program": "dft", "known_error": "In our tests of HSE06 on 15 magnetic insulators, beside four in which it gave no value or didn't finish, the electronic permittivity was typically 6% from the measured one, and no crystal's mean error was much over 10%, except in two compounds of Eu, whose values were 20 and 51% too high, but no tested crystal was molecular or hydrogen-bonded or was made of layers or chains."}, "notes": ["The indices and the reflectance, at normal incidence, hold well below the gap and above the vibrations, and the polarisability is by Clausius and Mossotti's relation. A single permittivity is a mean over directions, and the single index and the reflectance follow from the mean electronic permittivity. The principal indices are listed lowest first, and the birefringence is their spread.", "Tensors have x along a and y in the plane of a and b, and a Born tensor is that of the atom at its site's listed position, with a row for each direction of the field. An element's sites are numbered in the structure's order.", "The structure's stability wasn't tested in HSE06.", "The values leave out spin–orbit coupling.", "The remaining notes are on the crystal's structure and ground state.", "Without a U, the gap in r²SCAN+rVV10 of a compound with moments on an open d shell can be several times too narrow.", "r²SCAN+rVV10 can choose the wrong magnetic order, or give one to a crystal that really has none."], "caution": "Some of these results are doubtful; see the notes after them.", "values": {"electronic_permittivity": 5.11, "refractive_index": 2.26, "principal_refractive_indices": [2.091, 2.317, 2.366], "birefringence": 0.275, "reflectance_below_the_gap": 0.15, "electronic_polarisability_Å3_per_formula_unit": 34.3, "electronic_permittivity_tensor": [[5.23, 0, 0.56], [0, 5.37, 0], [0.56, 0, 4.74]], "born_charges_e": [{"site": "Mn", "mean": 2.59, "tensor": [[3.23, -0.3, 0.96], [-0.01, 2.15, 0.15], [0.61, -0.18, 2.39]]}, {"site": "Sb", "mean": 2.58, "tensor": [[2.66, 0.44, 0.46], [-0.13, 3.2, 0.56], [0.59, 0.34, 1.88]]}, {"site": "N1", "mean": -0.81, "tensor": [[-0.86, 0.04, -0.01], [0.22, -0.81, 0.16], [0.09, 0.21, -0.77]]}, {"site": "N2", "mean": -0.84, "tensor": [[-0.88, -0.24, 0.16], [-0.21, -0.85, -0.27], [0.07, 0.05, -0.78]]}, {"site": "H1", "mean": 0.48, "tensor": [[0.77, -0.19, -0.13], [-0.21, 0.45, -0.06], [0.04, -0.05, 0.2]]}, {"site": "H2", "mean": 0.35, "tensor": [[0.42, -0.14, -0.16], [-0.09, 0.34, 0.03], [-0.11, 0.03, 0.28]]}, {"site": "H3", "mean": 0.37, "tensor": [[0.26, 0.06, -0.21], [0.1, 0.32, 0.17], [-0.13, 0.14, 0.52]]}, {"site": "H4", "mean": 0.41, "tensor": [[0.18, 0.03, 0.17], [-0.02, 0.42, 0.18], [-0.01, 0.03, 0.63]]}, {"site": "S1", "mean": -2.03, "tensor": [[-2.76, 0.72, -0.21], [0.55, -2.07, 0.02], [-0.61, 0.19, -1.25]]}, {"site": "S2", "mean": -1.8, "tensor": [[-1.42, -0.44, -0.55], [-0.57, -2.08, -0.73], [-0.23, -0.29, -1.89]]}]}, "structure": {"cell": {"a": 19.521, "b": 4.354, "c": 11.715, "beta": 92.6}, "sites": [["Mn", "4a", 0, 0, 0], ["Sb", "8f", 0.1973, 0.1344, 0.1397], ["N", "8f", 0.0352, 0.3629, 0.3789], ["N", "8f", 0.0682, 0.3669, 0.9269], ["H", "8f", -0.009, 0.4367, 0.3377], ["H", "8f", 0.0658, 0.2674, 0.3195], ["H", "8f", 0.0975, 0.2732, 0.8653], ["H", "8f", 0.1008, 0.4482, 0.9906], ["S", "8f", 0.0947, 0.1707, 0.6538], ["S", "8f", 0.2055, 0.2512, 0.3458]], "relaxed_in": "r²SCAN+rVV10", "starting_structure": "a measured one from the Crystallography Open Database"}, "ground_state": {"method": "r²SCAN+rVV10", "program": "dft", "energy_above_hull_meV_per_atom": 109, "magnetic_order": "antiferromagnetic"}, "notes_on_the_results": {"notes": ["Those differ slightly, which adds to the error of any difference between the runs, and can by itself fail a check.", "The field's first k-mesh was too coarse, so HSE06's response is from a finer one.", "Light that passes straight through the layers has indices of 2.317 and 2.366, which differ by 0.050.", "Where the gap without exact exchange is narrow or closed, as it is here, HSE06's electronic permittivity can be far off."]}, "run_times": {"this_property": ["HSE06 single point (38 atoms, 25 k-points, spin-polarised): 2.1 min on 16 vCPUs (Intel Xeon).", "HSE06 DFPT permittivity and Born charges with their ground state (38 atoms, 25 k-points, spin-polarised): 88 min on 32 vCPUs (Intel Xeon).", "PBEsol+U single point, 2 runs (38 atoms, spin-polarised): 19 s (20 k-points) and 31 s (80 k-points) on 16 vCPUs (Intel Xeon).", "PBEsol+U single point with band energies, 2 runs (38 atoms, 80 k-points, spin-polarised): 48 s (bands at 53 k-points) and 61 s (bands at 106 k-points) on 16 vCPUs (Intel Xeon).", "HSE06 DFPT permittivity and Born charges with their ground state (38 atoms, 81 k-points, further k-points of its own for the field's response, spin-polarised): 3.9 h on 32 vCPUs (Intel Xeon).", "Together these used 172 vCPU-hours."]}}